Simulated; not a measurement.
{"formula": "MgSn", "space_group": "R-3m", "property": "Bader charges", "method": {"name": "r²SCAN, with Bader's analysis of the density", "program": "our DFT code", "known_error": "In our tests on over 100 crystals, our DFT code's and VASP's mean charges of an element differed by 0.01 e in the median, and by about 0.3 e at most, in perchlorates, where our DFT code's match a calculation with all the electrons."}, "notes": ["A Bader charge is not an oxidation state: in a salt it's usually smaller, and in an alloy it also counts how the atoms share the space.", "Our own script averages the atoms' charges, and gives any maximum of the density on a bond between two like atoms of a non-metal or metalloid to those atoms.", "Electrons between the atoms, as in an electride, count as an atom's unless the density has a maximum there.", "The values leave out spin–orbit coupling.", "The remaining notes are on the crystal's structure and ground state.", "r²SCAN puts grey tin, the reference for Sn, about 0.1 eV per atom too far below white tin, the metal (against the real difference in Mehl et al., arXiv:2010.07168). So a metal's formation energy can be about 0.1 eV too high for each Sn atom, as our fit to measured intermetallics also finds, with a wide scatter. That changes its energy above the hull only where elemental Sn is a competing phase."], "structure": {"cell": {"a": 3.527, "c": 13.363}, "sites": [["Mg", "3a", 0, 0, 0], ["Sn", "3b", 0, 0, 0.5]], "relaxed_in": "r²SCAN", "starting_structure": "a calculated one from the Alexandria database"}, "values": {"mean_charges_e": {"Mg": 1.51, "Sn": -1.51}, "mean_basin_volumes_Å3": {"Mg": 7.6, "Sn": 40.4}}, "ground_state": {"method": "r²SCAN", "program": "our DFT code", "energy_above_hull_meV_per_atom": 104, "magnetic_order": "none"}, "run_times": {"this_property": ["Our DFT code, r²SCAN single point with Bader charges (2 atoms, 5,324 k-points): 11 s on 4 vCPUs (AMD EPYC)."]}}